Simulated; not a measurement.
{"formula": "HgP2", "space_group": "P6_3/mmc", "property": "effective masses", "method": {"name": "r²SCAN+rVV10 without spin–orbit coupling or phonons, as the bare bands' conductivity masses, averaged over each edge's carriers at 300 K", "program": "The DFT code and BoltzTraP2 26.3.1", "known_error": "In our tests against HSE06 with spin–orbit coupling, r²SCAN's mean masses were 8% off for the electrons of 12 semiconductors and 13% off for the holes of nine, which were mostly too light."}, "notes": ["A carrier's mass is the harmonic mean over directions.", "The distance to the next band is the least at one k-point, among the states within 0.1 eV of the edge.", "Spin–orbit coupling on its heavy atoms can change the masses markedly.", "Coordinates of k are in the reciprocal axes of the conventional cell."], "caution": "The crystal's structure or ground state is in some doubt; see the notes after the results.", "structure": {"cell": {"a": 3.264, "c": 14.633}, "sites": [["Hg", "2b", 0, 0, 0.25], ["P", "4f", "1/3", "2/3", 0.042]], "relaxed_in": "r²SCAN+rVV10", "starting_structure": "a calculated one from the Alexandria database"}, "values": {"electron_mass_mₑ": 0.23, "electron_masses_by_direction_mₑ": {"in the ab plane": 0.21, "along c": 0.27}, "electron_density_of_states_mass_mₑ": 0.96, "effective_density_of_conduction_states_at_300_K_per_cm3": 2.4e+19, "conduction_bottom_at": "near k = (0.35, 0, 0)", "distance_to_the_next_conduction_band_eV": 0.03, "hole_mass_mₑ": 0.22, "hole_masses_by_direction_mₑ": {"in the ab plane": 0.29, "along c": 0.15}, "hole_density_of_states_mass_mₑ": 0.35, "effective_density_of_valence_states_at_300_K_per_cm3": 5.2e+18, "valence_top_at": "K", "distance_to_the_next_valence_band_eV": 0.56}, "ground_state": {"method": "r²SCAN+rVV10", "program": "dft", "energy_above_hull_meV_per_atom": 38, "magnetic_order": "none"}, "notes_on_the_results": {"notes": ["The remaining notes are on the crystal's structure and ground state.", "Another structure of this formula, one built by analogy with a form of CdP₂, in space group Pna2_1, lies 34 meV per atom below the crystal.", "In r²SCAN+rVV10, a gap as narrow as this crystal's is often half the real one, or less."]}, "run_times": {"this_property": ["r²SCAN+rVV10 single point with band energies, 2 runs (6 atoms, 300 k-points): 8 s (bands at 1 k-point) and 10 s (bands at 42 k-points) on 4 vCPUs (Intel Xeon).", "r²SCAN+rVV10 single point with band energies, 5 runs (6 atoms, 300 k-points): from 6 s (bands at 248 k-points) to 8 s (bands at 320 k-points) on 16 vCPUs (AMD EPYC), summing to 36 s.", "BoltzTraP2, band interpolation and Boltzmann transport (6 atoms, 5 bands, 708 irreducible k-points): 40 s on 4 vCPUs (Intel Xeon).", "Together these used 13 vCPU-minutes."]}}